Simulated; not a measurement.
{"formula": "Mn2NiSn3", "space_group": "Cmmm", "property": "a calculation that gave no result", "of": {"calculation": "magnetocrystalline anisotropy", "settings": {"functional": "r2SCAN", "self-consistent": false}}, "method": {"name": "magnetocrystalline anisotropy, for the crystal as relaxed in r²SCAN", "program": "dft"}, "notes": ["The remaining notes are on the crystal's structure and ground state.", "r²SCAN puts grey tin, the reference for Sn, about 0.1 eV per atom too far below white tin, the metal (against the real difference in Mehl et al., arXiv:2010.07168). So a metal's formation energy can be about 0.1 eV too high for each Sn atom, as our fit to measured intermetallics also finds, with a wide scatter. That changes its energy above the hull only where elemental Sn is a competing phase.", "r²SCAN can give a metal moments that are too large, or that the real one lacks, and can choose the wrong order.", "r²SCAN's large moments on Mn made several metals' volumes over 5% too large in our tests."], "structure": {"cell": {"a": 5.448, "b": 9.42, "c": 4.465}, "sites": [["Mn", "4e", 0.25, 0.25, 0], ["Ni", "2a", 0, 0, 0], ["Sn", "2b", 0.5, 0, 0], ["Sn", "4j", 0, 0.1622, 0.5]], "relaxed_in": "r²SCAN", "starting_structure": "a calculated one from the Open Quantum Materials Database"}, "ground_state": {"method": "r²SCAN", "program": "dft", "energy_above_hull_meV_per_atom": 50, "magnetic_order": "antiferromagnetic"}, "notes_on_the_results": {"notes": ["The anisotropy is not settled, since the spins' response to spin–orbit coupling comes out unstable. An unstable response may be the method's fault, or the calculated collinear order may be no minimum."]}, "run_times": {"this_calculation": ["r²SCAN single point with force-theorem magnetic anisotropy, stopped by an error, 3 runs (12 atoms, 180 k-points, spin-polarised): 66 s to 2.0 min each on 16 vCPUs (Intel Xeon), summing to 4.9 min."]}}